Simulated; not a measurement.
{"title": "A matched pair for the selective deposition of HfO₂: Hf(NMe₂)₄, with OctPO₃H₂ as the inhibitor, on W(110) and on Si₃N₄", "precursor": "Hf(NMe₂)₄ [tetrakis(dimethylamido)hafnium]", "inhibitor": "OctPO₃H₂ [octylphosphonic acid]", "co-reactant": "H₂O [water]", "series": ["Selective deposition: each precursor, after OctPO₃H₂ [octylphosphonic acid], on two surfaces. The first is bare W(110), and the second is amorphous Si₃N₄ with 4.3 NH₂ and 4.3 NH per nm²", "Selective deposition: Hf(NMe₂)₄ [tetrakis(dimethylamido)hafnium], after each inhibitor, on two surfaces. The first is bare W(110), and the second is amorphous Si₃N₄ with 4.3 NH₂ and 4.3 NH per nm²"], "method": "Plane-wave PAW DFT, on periodic slabs. Learned potentials quenched any glass and proposed the poses and paths, and r²SCAN+rVV10 refined the lowest, so it gives the structures, bond lengths and charges. The other functionals' energies are single points on those structures, with hybrids only where the slab has a gap. A lower pose or path may exist, and only a few sorts of first reaction were searched. On a layer those were up to three sorts at what is left of the surface, and one attack on the inhibitor.", "known_errors": "Such calculations failed our test of whether they predict a measured selectivity. A kinetic rule, which we fixed beforehand, turned their energies into a call of growth on one surface, on the other, or with no selectivity. It was right for 22 of 50 published cases (44%), where always saying “no selectivity” is right for 25. Of the 25 selective cases it got 6 and had 3 backwards, and it called 9 of the other 25 selective. Where all the functionals agreed it was right for 19 of 38. On 24 further cases it got 11, as does that same guess. This tests the slabs, the energies and that rule together, and says nothing of any one energy's accuracy. The simpler comparisons of rates that are given here weren't tested themselves, and neither they nor the methods' agreement should be read as a forecast of whether or where a film grows. Each surface is one small, ideal patch, which is taken to stay as it is. A rate is that of the most reactive site that was found, however scarce, so a face with few such sites can seem as reactive as one with many. Steps, grain boundaries, dirt, later reactions, the precursor's decomposition in the gas and the growth of nuclei are left out, so a ratio of first steps' rates isn't a film's selectivity. This method's transition states missed our check against measurements: r²SCAN+rVV10 put 18 of 19, mostly of small molecules on silicon and metals, lower against the gas than experiments do, and was off by 0.38 eV on average (76% of their mean size, or 3.7 decades in a rate at 250 °C), and rev-vdW-DF2 by 0.30 eV (59%). A second check judged r²SCAN+rVV10's mean errors by pass marks that we fixed beforehand. Its measurements are mostly of small molecules, and its desorptions mostly of weakly bound ones, near 200 K. The 55 free-energy barriers to desorption from metals were 22% off, mostly too high, which passes, but is no better than guessing one value for all (rev-vdW-DF2 was 30% off, mostly too low, and misses). Without Au and Ag r²SCAN+rVV10's error is 32%, which would miss. The 31 on bare oxides and graphite were 18% off, which passes (rev-vdW-DF2 was 29% off, and misses). The 20 prefactors of desorption were 1.5 decades off, mostly too high, which only just passes, but is no better than guessing one value for all. The 16 free-energy barriers to a first reaction on metals were 26% off, mostly too low, which misses (rev-vdW-DF2 was 26% off, mostly too low, and misses). The 14 free-energy barriers to a layer's decomposition on metals were 51% off, mostly too high, which misses, and is no better than guessing one value for all (rev-vdW-DF2 was 50% off, and misses). The worst was four times too high, in a perfect layer that left its fragments no free site, and 3 more layers gave no value. The 10 chances that a precursor reacts at a collision were 4.2 decades off, too high in 8, which misses, and is no better than guessing one value for all (rev-vdW-DF2 was 4.0 decades off, too high in 8, and misses). About half of those references are our estimates from the dose that saturates a face, whereas the calculation is for its best site. The 12 chances that H₂ or CH₄ reacts at a collision with a metal were 1.6 decades off, too high in 12, which passes (rev-vdW-DF2 was 1.0 decades off, too high in 10, and passes). The 43 full layers' densities were 27% off, which misses. On metals the outcome was right for 42 of 43 molecules that react on heating, and 18 of 27 that leave whole, which misses. Another 5 of its slowest cases hadn't ended. No rate was checked for a precursor of Mo, Ru or Hf, on a native oxide, or for any precursor on a layer. The Si₃N₄ slab isn't in its lowest form. The values here count from the slab as it was prepared, unless they say otherwise.", "definitions": "Energies are electronic ones, in eV, with no zero-point term. A binding energy, a top and a reaction energy count from the surface and the molecule apart, and are negative where they lie lower. A reaction's top is its highest saddle, or what stands in for one, and its products may lie higher still. Its barrier is that top above the whole molecule's bound state, as it's given. No barrier was searched between that state and the gas or a path's start, so the desorption barrier is taken as the binding's size. A reaction's values are those of the site where its path was followed, and its product may lie lower at another. A table of the fastest reaction's rates takes each method's own fastest at each temperature. But on a layer each reaction's way in from the gas was followed too, and gives the top where it's the harder step. A layer's loss counts from the intact layer, with any co-reactant apart. It's that of one of the better-held molecules, so a weaker one may go sooner, and the last ones later. A method that has no value for it is given r²SCAN+rVV10's in the fates. Those and the uptakes are a freshly dosed layer's, before any co-reactant. A star marks what is bound to the surface, and ·H a molecule or ligand that has taken up a hydrogen.", "rates": {"about": "Rates are by transition-state theory, from each named method's energies on r²SCAN+rVV10's structures, with a value for each temperature. The spread is the range of the methods' logarithms. rev-vdW-DF2 and optB88-vdW are close kin, so their agreement shows little. Gases are ideal, with their translation, rigid rotation, symmetry number and spin. Calculated vibrations are r²SCAN+rVV10's harmonic ones, of the whole molecule and of the surface's light atoms that it engages. A small imaginary one counts as real, and any under 50 cm⁻¹ is raised to that. Estimated vibrations come from a rule of ours, which turns a gas's rigid motions into soft vibrations and is fitted to calculated ones, so their prefactors are only typical ones. On 919 calculated states, most of them outside that fit, it misses the free energy's thermal part by 12% on average (about 13-fold in a rate at 280 °C), and by far more with bulky ligands, so it's shifted to match a like calculated state where there is one. For a bulky precursor that is bonded or reacting on an insulator's layer, that shift instead comes from fits of ours to how tightly its structure is held, made on about 4,000 calculated states. With each face left out in turn, they miss those states' thermal part by 5% on average (about threefold in a rate at 250 °C). They're less sure in the most crowded states, and at a top that is no saddle. On a conductor's layer the same fits are used, and are less sure, since they were made on insulators. They're corrected there by half of their mean miss on the clean face, for that precursor or else for others. Every site is taken to cover 0.2 nm², to match the calculated one, to ignore its neighbours and to trap each molecule that strikes it while it's empty. Desorption follows from that by detailed balance. “At once” marks a constant over kT/h, about 10¹³ s⁻¹, where this theory fails and no spread is given. A reaction's rate is how fast an unreacted site is converted for good, if that were its only reaction. A product can fall back until its by-product leaves, or until a further step uses it up, which is assumed to take a second. Only the time that a site spends unreacted is counted, so a rate can exceed that step's. A layer's group that leaves as a molecule counts as lost only once it's in the gas. An H atom that splits off an arriving molecule on a metal is assumed not to return. The rate includes the wait for a molecule, so it can't exceed the collisions, and methods that all reach that limit may still differ on the barrier. Tunnelling, other conformers and a weakly bound molecule's free gliding are left out, so the spread isn't the whole error. These are single steps on an ideal face, and not rates of growth.", "celsius": [150, 250, 350], "pressures_Pa": {"precursor": 10, "inhibitor": 100, "co-reactant": 100}}, "surfaces": {"W(110)": {"is": "bare W(110)", "work_function_eV": {"r²SCAN+rVV10": 4.99}}, "Si₃N₄": {"is": "amorphous Si₃N₄ with 4.3 NH₂ and 4.3 NH per nm²", "note": "This is one patch of 1.2 nm² of one glass, whose sites differ from each other and from other patches'. Its top has tetrahedra that share an edge, which may be unusually reactive.", "slab's_band_edges_from_the_vacuum_eV": {"r²SCAN+rVV10": {"highest_filled": -4.53, "lowest_empty": -0.76}, "HSE06-D3(BJ)": {"highest_filled": -5.15, "lowest_empty": -0.75}}}}, "precursor_on_the_clean_surfaces": {"W(110)": {"whole_molecule": {"held_by": "3 bonds between its Hf and the face's W and 3 bonds between its N and the face's W", "shortest_distances_Å": {"its Hf to the face's W": 2.97, "its N to the face's W": 2.3}, "its_most_stretched_bond": "Hf–N, by 7%", "bader_charge_of_the_bound_molecule_e": -0.37, "binding_energy_eV": {"r²SCAN+rVV10": -4.02, "rev-vdW-DF2": -3.41, "optB88-vdW": -3.36, "spread": "0.66 eV (16%)"}, "vibrations": "calculated", "desorption": {"log10_prefactor_per_second_at_250_C": 23.8, "log10_rate_constant_per_second": {"r²SCAN+rVV10": [-23.7, -14.6, -8.5], "rev-vdW-DF2": [-16.6, -8.8, -3.6], "optB88-vdW": [-15.9, -8.3, -3.2], "spread": [7.8, 6.3, 5.3]}}}, "fastest_reaction_by_r²SCAN+rVV10_at_250_C": {"equation": "Hf(NMe₂)₄ → C₈H₂₃HfN₄* + H*, by C–H scission", "sort": "scission of one of its C–H bonds", "lengths_at_its_top_Å": {"C–H, parting": 1.48}, "bader_charge_of_the_gas's_atoms_at_its_end_e": -1.24, "reaction_energy_eV": {"r²SCAN+rVV10": -4.89, "rev-vdW-DF2": -4.13, "optB88-vdW": -3.96, "spread": "0.93 eV (19%)"}, "vibrations": "calculated", "log10_prefactor_per_second_at_250_C": 13.2}, "other_reactions": [{"equation": "Hf(NMe₂)₄ → Hf(NMe₂)₃* + NMe₂*", "doubts": ["Some of these results are doubtful; see the notes after them."], "r²SCAN+rVV10": {"reaction_energy_eV": -4.24}, "notes_on_the_results": {"doubts": ["At 250 °C its product mostly falls back.", "One of its bonds parts where no saddle was located, so its saddle is that of another stage."]}}]}, "Si₃N₄": {"cell": "1.16 nm², 105 atoms before the gas, 1×1 k-points and 510 eV", "doubts": ["Some of these results are doubtful; see the notes after them."], "whole_molecule": {"held_by": "1 bond between its N and the face's Si and 2 bonds between its Hf and the face's N", "shortest_distances_Å": {"its N to the face's Si": 1.94, "its Hf to the face's N": 2.43}, "its_most_stretched_bond": "Hf–N, by 20%", "bader_charge_of_the_bound_molecule_e": -0.08, "binding_energy_eV": {"r²SCAN+rVV10": -1.25, "rev-vdW-DF2": -0.98, "optB88-vdW": -1.29, "HSE06-D3(BJ)": -1.34, "ωB97M-V": -1.46, "spread": "0.48 eV (38%)"}, "vibrations": "calculated", "desorption": {"log10_prefactor_per_second_at_250_C": 23.6, "log10_rate_constant_per_second": {"r²SCAN+rVV10": [10.5, 13.0, "at once"], "rev-vdW-DF2": ["at once", "at once", "at once"], "optB88-vdW": [9.9, 12.6, "at once"], "HSE06-D3(BJ)": [9.3, 12.1, "at once"], "ωB97M-V": [7.9, 10.9, 13.0]}}}, "fastest_reaction_by_r²SCAN+rVV10_at_250_C": {"equation": "N–H* + Hf(NMe₂)₄ → N–Hf(NMe₂)₃* + HNMe₂", "doubts": ["Some of these results are doubtful; see the notes after them."], "sort": "exchange of its NMe₂ with the face's N–H", "lengths_at_its_top_Å": {"N–H, parting": 1.32, "H–N, forming": 1.27, "Hf–N, forming": 2.56}, "reaction_energy_with_the_by_product_in_the_gas_eV": {"r²SCAN+rVV10": -0.33, "rev-vdW-DF2": -0.21, "optB88-vdW": -0.4, "HSE06-D3(BJ)": -0.52, "ωB97M-V": -0.39, "spread": "0.31 eV (94%)"}, "the_same_with_the_product_settled_to_a_lower_form_which_the_rates_do_not_use_eV": {"r²SCAN+rVV10": -1.11, "rev-vdW-DF2": -0.92, "optB88-vdW": -1.14, "HSE06-D3(BJ)": -1.28, "ωB97M-V": -1.27, "spread": "0.36 eV (32%)"}, "desorption_barrier_of_the_by_product_eV": {"r²SCAN+rVV10": 0.65, "rev-vdW-DF2": 0.51, "optB88-vdW": 0.64, "HSE06-D3(BJ)": 0.53, "ωB97M-V": 0.73, "spread": "0.22 eV (34%)"}, "vibrations": "calculated", "log10_prefactor_per_second_at_250_C": 13.1, "notes_on_the_results": {"doubts": ["A neighbouring proton served, and at the path's end its group hasn't got the reacting group's own in return.", "On its path the molecule comes near its periodic image, so the values include that contact."]}}, "other_reactions": [{"equation": "Hf(NMe₂)₄ → HfC₈H₂₄N₄*, with new covalent bonds, with further changes of bonds", "doubts": ["Some of these results are doubtful; see the notes after them."], "r²SCAN+rVV10": {"reaction_energy_eV": -2.14}, "notes_on_the_results": {"doubts": ["Bonds other than its own changed too, and the energies include that.", "Its reaction energy is that of a lower form of the product, to which no way was calculated."]}}], "notes_on_the_results": {"doubts": ["The bound molecule has a bond far longer than in the gas (Hf–N, by 20%), so it's only loosely called whole."]}}}, "inhibitor_on_the_clean_surfaces": {"W(110)": {"cell": "1.48 nm², 84 atoms before the gas, 3×3 k-points and 540 eV", "doubts": ["Some of these results are doubtful; see the notes after them."], "whole_molecule": {"held_by": "1 bond between its O and the face's W", "shortest_distances_Å": {"its O to the face's W": 2.09}, "its_most_stretched_bond": "O–H, by 4%", "bader_charge_of_the_bound_molecule_e": -0.16, "binding_energy_eV": {"r²SCAN+rVV10": -2.48, "rev-vdW-DF2": -2.14, "optB88-vdW": -2.31, "spread": "0.34 eV (14%)"}, "vibrations": "calculated", "desorption": {"log10_prefactor_per_second_at_250_C": 20.9, "log10_rate_constant_per_second": {"r²SCAN+rVV10": [-3.0, 0.8], "rev-vdW-DF2": [-4.6, 0.3, 3.6], "optB88-vdW": [-6.7, -1.4, 2.2]}}}, "fastest_reaction_by_r²SCAN+rVV10_at_250_C": {"equation": "OctPO₃H₂ → C₈H₁₈O₃P* + H*, by O–H scission", "doubts": ["Some of these results are doubtful; see the notes after them."], "sort": "scission of its O–H bond", "lengths_at_its_top_Å": {"O–H, parting": 1.14}, "bader_charge_of_the_gas's_atoms_at_its_end_e": -1.3, "reaction_energy_eV": {"r²SCAN+rVV10": -4.16, "rev-vdW-DF2": -3.67, "optB88-vdW": -3.84, "spread": "0.49 eV (12%)"}, "vibrations": "calculated", "log10_prefactor_per_second_at_250_C": 13.3, "notes_on_the_results": {"doubts": ["On its path the molecule comes near its periodic image, so the values include that contact."]}}, "other_reactions": [{"equation": "OctPO₃H₂ → C₈H₁₈O₃P* + H*, by C–H scission", "doubts": ["Some of these results are doubtful; see the notes after them."], "r²SCAN+rVV10": {"reaction_energy_eV": -2.96}, "notes_on_the_results": {"doubts": ["On its path the molecule comes near its periodic image, so the values include that contact.", "Its reaction energy is that of a lower form of the product, to which no way was calculated."]}}], "notes_on_the_results": {"doubts": ["The bound molecule comes within 2.0 Å of its periodic image, so its energy includes that contact."]}}, "Si₃N₄": {"cell": "2.33 nm², 210 atoms before the gas, 1×1 k-points and 540 eV", "whole_molecule": {"held_by": "2 hydrogen bonds between its H and the face's N and 1 hydrogen bond between its O and the face's H", "shortest_distances_Å": {"its H to the face's N": 1.41, "its O to the face's H": 1.77}, "its_most_stretched_bond": "O–H, by 15%", "bader_charge_of_the_bound_molecule_e": -0.19, "binding_energy_eV": {"r²SCAN+rVV10": -1.89, "rev-vdW-DF2": -1.73, "optB88-vdW": -2.02, "HSE06-D3(BJ)": -2.05, "ωB97M-V": -1.81, "spread": "0.32 eV (17%)"}, "vibrations": "calculated", "desorption": {"log10_prefactor_per_second_at_250_C": 22.0, "log10_rate_constant_per_second": {"r²SCAN+rVV10": [-0.4, 3.9, 6.8], "rev-vdW-DF2": [1.5, 5.4], "optB88-vdW": [-2.0, 2.6, 5.7], "HSE06-D3(BJ)": [-2.4, 2.3, 5.5], "ωB97M-V": [0.5, 4.6, 7.4]}}}, "fastest_reaction_by_r²SCAN+rVV10_at_250_C": {"equation": "NH₂* + OctPO₃H₂ → C₈H₁₈O₃P* + NH₃", "sort": "condensation of its O–H with the face's N–H group", "lengths_at_its_top_Å": {"O–H, parting": 1.95, "H–N, forming": 1.02, "Si–O, forming": 2.4}, "reaction_energy_with_the_by_product_in_the_gas_eV": {"r²SCAN+rVV10": -1.31, "rev-vdW-DF2": -1.15, "optB88-vdW": -1.46, "HSE06-D3(BJ)": -1.36, "ωB97M-V": -1.42, "spread": "0.31 eV (24%)"}, "desorption_barrier_of_the_by_product_eV": {"r²SCAN+rVV10": 0.89, "rev-vdW-DF2": 0.77, "optB88-vdW": 0.81, "HSE06-D3(BJ)": 0.88, "ωB97M-V": 0.75, "spread": "0.14 eV (16%)"}, "vibrations": "calculated", "log10_prefactor_per_second_at_250_C": 11.7, "notes_on_the_results": {"doubts": ["Bonds other than its own changed too, and the energies include that."]}}, "other_reactions": [{"equation": "OctPO₃H₂ → C₈H₁₈O₃P* + H*, by O–H scission, opening one of the face's Si–N bonds", "doubts": ["Some of these results are doubtful; see the notes after them."], "r²SCAN+rVV10": {"reaction_energy_eV": -2.08}, "notes_on_the_results": {"doubts": ["At 250 °C its product mostly falls back.", "One of its bonds parts where no saddle was located, so its saddle is that of another stage."]}}]}}, "inhibitor_layers": {"W(110)": {"form": "a layer of PC₈H₁₈O₃ from OctPO₃H₂, held by O–W bonds (OctPO₃H₂ → PC₈H₁₈O₃* + ½ H₂)", "doubts": ["Some of these results are doubtful; see the notes after them."], "molecules_in_the_cell": 8, "molecules_per_nm2": 5.4, "height_Å": 14.0, "bonds_to_the_face": {"O–W": {"for_each_molecule": 2.5, "mean_Å": 2.21}}, "share_of_the_face_hidden_from_above": 1.0, "widest_opening_from_above_Å": 0.2, "widest_opening_with_one_missing_Å": 0.0, "energy_of_adding_the_first_eV": {"r²SCAN+rVV10": -3.37, "rev-vdW-DF2": -2.99, "optB88-vdW": -3.21, "spread": "0.38 eV (11%)"}, "loss_by_heat": {"equation": "C₈H₁₈O₃P* → C₈H₁₈O₂P* + O*", "doubts": ["An acid's layer on a metal may also decompose by C–H scission, which wasn't searched, and so may go far sooner than this.", "Some of these results are doubtful; see the notes after them."], "reaction_energy_eV": {"r²SCAN+rVV10": -0.28, "rev-vdW-DF2": -0.26, "optB88-vdW": -0.18, "spread": "0.10 eV (36%)"}, "vibrations": "estimated", "log10_rate_of_crossing_its_top_per_molecule_per_second": {"r²SCAN+rVV10": [1.9, 4.1, 5.6], "rev-vdW-DF2": [2.5, 4.6, 6.0], "optB88-vdW": [1.3, 3.6, 5.2], "spread": [1.2, 1.0, 0.8]}, "notes_on_the_results": {"doubts": ["By r²SCAN+rVV10 at 250 °C its product mostly falls back, so its rate of crossing is an upper limit on its decomposing by this path.", "Its top has no imaginary vibration among the atoms that were moved, so it's very flat, or needs more of the face to move.", "One of its bonds parts where no saddle was located, so its saddle is that of another stage.", "In C₈H₁₈O₃P* → C₈H₁₈O₂P* + O* nothing was followed to the gas. Its products lie where the path ended, which may be far above their lowest places. So the molecule may decompose nearly as fast as it crosses that top."]}}, "loss_by_H₂O": {"equation": "C₈H₁₈O₃P* + H₂O → OctPO₃H₂ + OH* (one of its paths)", "doubts": ["Some of these results are doubtful; see the notes after them."], "note": "In r²SCAN+rVV10 its top is crossed far faster than this, and the rate is set by the escape of what leaves.", "reaction_energy_with_the_by_product_adsorbed_eV": {"r²SCAN+rVV10": -0.08, "rev-vdW-DF2": -0.01, "optB88-vdW": -0.05, "spread": "0.07 eV"}, "reaction_energy_with_the_by_product_in_the_gas_eV": {"r²SCAN+rVV10": 2.04, "rev-vdW-DF2": 1.77, "optB88-vdW": 2.22, "spread": "0.45 eV (22%)"}, "vibrations": "calculated", "log10_rate_per_molecule_per_second": {"r²SCAN+rVV10": [-11.7, -7.0, -3.9], "rev-vdW-DF2": [-8.5, -4.5, -1.8], "optB88-vdW": [-13.8, -8.8, -5.3], "spread": [5.3, 4.3, 3.5]}, "notes_on_the_results": {"doubts": ["The layer is crowded, in that its weakest molecule gains 0.8 eV less than a lone one in r²SCAN+rVV10. Any one molecule's loss can relieve that, so a fast loss may only thin the layer."]}}, "notes_on_the_results": {"doubts": ["The program warned of the cell with 8 molecules (density in vacuum).", "The program warned of the cell with 9 molecules (density in vacuum)."]}}, "Si₃N₄": {"form": "a layer of PC₈H₁₈O₃ from OctPO₃H₂, held by O–Si bonds, in place of some of the face's NH₂ (OctPO₃H₂ + NH₂* → PC₈H₁₈O₃* + NH₃)", "molecules_in_the_cell": 5, "molecules_per_nm2": 4.3, "height_Å": 10.4, "bonds_to_the_face": {"O–Si": {"for_each_molecule": 1.0, "mean_Å": 1.64}}, "hydrogen_bonds": {"the face's N–H to its O": {"for_each_molecule": 0.8, "mean_Å": 1.86}}, "share_of_the_face_hidden_from_above": 1.0, "widest_opening_from_above_Å": 0.0, "widest_opening_with_one_missing_Å": 0.2, "face's_protons_left_in_the_cell": {"N–H": 6}, "energy_of_adding_the_first_eV": {"r²SCAN+rVV10": -1.85, "rev-vdW-DF2": -1.72, "optB88-vdW": -2.02, "HSE06-D3(BJ)": -2.02, "ωB97M-V": -1.92, "spread": "0.30 eV (16%)"}, "loss_by_heat": {"equation": "C₈H₁₈O₃P* + H* → C₈H₁₈ + HO₃P*", "doubts": ["Some of these results are doubtful; see the notes after them."], "reaction_energy_with_the_by_product_in_the_gas_eV": {"r²SCAN+rVV10": 3.24, "rev-vdW-DF2": 3.04, "optB88-vdW": 3.38, "HSE06-D3(BJ)": 3.36, "ωB97M-V": 3.31, "spread": "0.34 eV (10%)"}, "vibrations": "calculated", "log10_rate_per_molecule_per_second": {"r²SCAN+rVV10": [-19.3, -13.0], "rev-vdW-DF2": [-17.9, -11.9, -7.8], "optB88-vdW": [-18.6, -11.9, -7.8], "HSE06-D3(BJ)": [-21.2, -14.5, -10.0], "ωB97M-V": [-20.7, -14.1, -9.7]}, "notes_on_the_results": {"doubts": ["The layer is crowded, in that its weakest molecule gains 0.5 eV less than a lone one in r²SCAN+rVV10. Any one molecule's loss can relieve that, so a fast loss may only thin the layer."]}}, "loss_by_H₂O": {"equation": "C₈H₁₈O₃P* + H₂O → OctPO₃H₂ + OH*", "doubts": ["Some of these results are doubtful; see the notes after them."], "reaction_energy_with_the_by_product_in_the_gas_eV": {"r²SCAN+rVV10": 1.98, "rev-vdW-DF2": 1.85, "optB88-vdW": 2.38, "HSE06-D3(BJ)": 2.05, "ωB97M-V": 2.17, "spread": "0.53 eV (27%)"}, "vibrations": "calculated", "log10_rate_per_molecule_per_second": {"r²SCAN+rVV10": [-12.3, -7.9, -5.9], "rev-vdW-DF2": [-10.7, -7.2, -5.6], "optB88-vdW": [-17.1, -11.5, -7.8], "HSE06-D3(BJ)": [-13.2, -6.7], "ωB97M-V": [-14.6, -9.5, -6.9]}, "notes_on_the_results": {"doubts": ["The layer is crowded, in that its weakest molecule gains 0.5 eV less than a lone one in r²SCAN+rVV10. Any one molecule's loss can relieve that, so a fast loss may only thin the layer."]}}}}, "precursor_on_a_full_layer": {"W(110)": {"note": "These take the layer as given, though r²SCAN+rVV10 doesn't show it to stay at 150 or 250 or 350 °C.", "cell": "1.48 nm², with 324 atoms in the slab and its layer, 2×2 k-points and a cutoff of 540 eV", "whole_molecule": {"held_by": "no bond or hydrogen bond, going by distances", "shortest_distances_Å": {"its H to an inhibitor's H": 2.2}, "height_of_its_Hf_above_the_undisturbed_layer's_highest_heavy_atom_Å": 3.0, "bader_charge_of_the_bound_molecule_e": 0.01, "binding_energy_eV": {"r²SCAN+rVV10": -0.6, "rev-vdW-DF2": -0.54, "optB88-vdW": -0.83, "spread": "0.29 eV (48%)"}, "vibrations": "estimated", "desorption": {"log10_rate_constant_per_second": {"r²SCAN+rVV10": ["at once", "at once", "at once"], "rev-vdW-DF2": ["at once", "at once", "at once"], "optB88-vdW": [10.5, 12.2, "at once"]}}}}, "Si₃N₄": {"cell": "1.16 nm², with 240 atoms in the slab and its layer, 1×1 k-points and a cutoff of 540 eV", "not_searched": ["The clean face's reaction Hf(NMe₂)₄ → HfC₈H₂₄N₄*, with new covalent bonds, with further changes of bonds wasn't searched here."], "whole_molecule": {"held_by": "no bond or hydrogen bond, going by distances", "shortest_distances_Å": {"its Hf to an inhibitor's H": 3.14}, "height_of_its_Hf_above_the_undisturbed_layer's_highest_heavy_atom_Å": 2.3, "bader_charge_of_the_bound_molecule_e": 0.02, "binding_energy_eV": {"r²SCAN+rVV10": -0.62, "rev-vdW-DF2": -0.52, "optB88-vdW": -0.86, "HSE06-D3(BJ)": -0.59, "ωB97M-V": -0.73, "spread": "0.34 eV (55%)"}, "vibrations": "estimated", "desorption": {"log10_rate_constant_per_second": {"r²SCAN+rVV10": ["at once", "at once", "at once"], "rev-vdW-DF2": ["at once", "at once", "at once"], "optB88-vdW": [10.2, 11.9, 13.0], "HSE06-D3(BJ)": ["at once", "at once", "at once"], "ωB97M-V": [11.8, "at once", "at once"]}}}}}, "precursor_on_a_layer_with_one_molecule_missing": {"W(110)": {"note": "These take the layer as given, though r²SCAN+rVV10 doesn't show it to stay at 150 or 250 or 350 °C.", "cell": "1.48 nm², with 294 atoms in the slab and its layer, 2×2 k-points and a cutoff of 540 eV", "whole_molecule": {"held_by": "no bond or hydrogen bond, going by distances", "shortest_distances_Å": {"its Hf to an inhibitor's H": 3.32}, "height_of_its_Hf_above_the_undisturbed_layer's_highest_heavy_atom_Å": 3.2, "bader_charge_of_the_bound_molecule_e": 0.02, "binding_energy_eV": {"r²SCAN+rVV10": -0.56, "rev-vdW-DF2": -0.48, "optB88-vdW": -0.74, "spread": "0.26 eV (46%)"}, "vibrations": "estimated", "desorption": {"log10_rate_constant_per_second": {"r²SCAN+rVV10": ["at once", "at once", "at once"], "rev-vdW-DF2": ["at once", "at once", "at once"], "optB88-vdW": [11.6, "at once", "at once"]}}}, "notes_on_the_results": {"doubts": ["The search met a form of the layer that lies 0.40 eV below the one that it was given, and its energies count from that."]}}, "Si₃N₄": {"cell": "1.16 nm², with 213 atoms in the slab and its layer, 1×1 k-points and a cutoff of 540 eV", "not_searched": ["The clean face's reaction Hf(NMe₂)₄ → HfC₈H₂₄N₄*, with new covalent bonds, with further changes of bonds wasn't searched here."], "whole_molecule": {"held_by": "no bond or hydrogen bond, going by distances", "shortest_distances_Å": {"its Hf to an inhibitor's H": 3.38}, "height_of_its_Hf_above_the_undisturbed_layer's_highest_heavy_atom_Å": 2.6, "bader_charge_of_the_bound_molecule_e": 0.02, "binding_energy_eV": {"r²SCAN+rVV10": -0.66, "rev-vdW-DF2": -0.6, "optB88-vdW": -0.93, "HSE06-D3(BJ)": -0.67, "ωB97M-V": -0.76, "spread": "0.33 eV (50%)"}, "vibrations": "estimated", "desorption": {"log10_rate_constant_per_second": {"r²SCAN+rVV10": [12.5, "at once", "at once"], "rev-vdW-DF2": ["at once", "at once", "at once"], "optB88-vdW": [9.4, 11.2, 12.5], "HSE06-D3(BJ)": [12.5, "at once", "at once"], "ωB97M-V": [11.3, 12.9, "at once"]}}}, "notes_on_the_results": {"doubts": ["The search met a form of the layer that lies 0.25 eV below the one that it was given, and its energies count from that."]}}}, "comparison": {"about": "These are calculated steps on ideal slabs, and no forecast of whether or where a film grows, even where the methods agree. A rule that we built on such steps called 22 of 50 published cases of selective deposition rightly (44%), where always saying “no selectivity” gets 25. What follows comes from the same states as the rates above. The precursor's uptake is how often an empty site gains it for at least a second. Where the bound molecule stays that long, every collision is assumed to count, less any that a calculated saddle before that state turns back. Otherwise it's the collisions times the chance of its likeliest reaction that leaves its central atom there. It has a range where a product can fall back or carry that atom off, or where the whole molecule, if it ignored its neighbours, would fill most sites but leaves within a second, as the further step that uses that state up takes a second or no time. Where r²SCAN+rVV10 has a by-product leave within that second, its calculated exit is the further step, and gives no range. By our own criterion the inhibitor stays where a lone molecule takes the layer's form within 100 s at 100 Pa, and then can't return to the gas within a second. A form that loses an H to a metal, or an acidic one to a bare metallic nitride's N or a metal's adsorbed O (whose hop to the metal is assumed), stays instead unless it's over 0.2 eV uphill in free energy, with that H adsorbed or gone as H₂ at 0.1 Pa, and always where we lack the H's energy. The layer is then taken to be complete, unless heat removes one of its molecules, or takes one over the top of a scission on a metal (other than a β hydrogen's), within a second, which may only thin it, and the precursor then has no rate. Nor has it where a form that wouldn't last crosses such a top, or loses one of two fragments other than H, sooner than it returns to the gas. Otherwise, where no form stays the surface is taken to be clean, though a few molecules may still break there, and where only another form does, whose layer wasn't calculated, the precursor has no rate. A layer is full by our own cut-off on what a further molecule gains, and a missing molecule's site is as it was before the inhibitor came. Further bonds, cross-links and reactions of a molecule's leftover ligands are left out, and only a few sorts of loss were searched. A form that has given off a by-product is assumed not to return, though on a hydroxylated oxide it might, by taking a neighbouring OH's proton.", "the_inhibitor's_fate": {"W(110)": {"note": "These leave out a possible way of decomposing, which wasn't searched.", "r²SCAN+rVV10": ["thins or decomposes", "thins or decomposes", "thins or decomposes"], "rev-vdW-DF2": ["thins or decomposes", "thins or decomposes", "thins or decomposes"], "optB88-vdW": ["thins or decomposes", "thins or decomposes", "thins or decomposes"]}, "Si₃N₄": {"r²SCAN+rVV10": ["stays", "stays", "stays"], "rev-vdW-DF2": ["stays", "stays", "stays"], "optB88-vdW": ["stays", "stays", "stays"], "HSE06-D3(BJ)": ["stays", "stays", "stays"], "ωB97M-V": ["stays", "stays", "stays"]}}, "log10_of_the_precursor's_uptake_on_W(110)_over_that_on_Si₃N₄": {"without the inhibitor": {"r²SCAN+rVV10": [0.8, 2.3, 3.5], "rev-vdW-DF2": [3.5, 4.9, 5.8], "optB88-vdW": [0.3, 1.9, 3.3], "spread": [3.2, 3.0, 2.5]}}, "at_250_C": {"the inhibitor": "By r²SCAN+rVV10, on W(110) the inhibitor thins or decomposes, and on Si₃N₄ it stays. On W(110) heat breaks up a better-held molecule of the layer in very roughly 10^-4 s (C₈H₁₈O₃P* → C₈H₁₈O₂P* + O*, -0.3 eV), though its fragments may rejoin. What that leaves can differ from the calculated gap.", "without the inhibitor": "By r²SCAN+rVV10, on W(110) the precursor binds by 4.0 eV and stays, and is assumed to be taken up at every collision, which is an upper limit, as any barrier on its way in is left out. On Si₃N₄ the precursor is taken up by reacting (N–H* + Hf(NMe₂)₄ → N–Hf(NMe₂)₃* + HNMe₂), at about 10^2 s⁻¹. Its calculated uptake is at least tenfold faster on W(110) by all 3 methods. It's over 1 s⁻¹ on both by r²SCAN+rVV10 and optB88-vdW."}}, "run_times": {"about": "Measured hours of all the calculations that this pair draws on, most of which other records share. A card is a GPU.", "programs": ["dft", "dft", "PET-MAD-S 1.6.0", "dft-python", "simple-dftd3 1.7"], "r²SCAN+rVV10": {"core_hours": 3889.91}, "rev-vdW-DF2": {"core_hours": 375.41}, "optB88-vdW": {"core_hours": 401.03}, "HSE06-D3(BJ)": {"core_hours": 149.9, "card_hours": 0.06}, "ωB97M-V": {"core_hours": 400.6, "card_hours": 0.12}, "searches, and other runs": {"core_hours": 1957.67, "card_hours": 0.3}}}